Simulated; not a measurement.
{"material": "amorphous Sc₀.₇Al₀.₃O₁.₅ on Si", "family": "amorphous insulators on silicon, germanium and other cubic channels", "design": {"channel": "Si", "host": "Sc", "guest": "Al", "share": 0.3, "nitrogen": 0}, "what": "one periodic stack of amorphous Sc₀.₇Al₀.₃O₁.₅ and Si(001), with two interfaces", "formula": "Al15Sc35O91Si88", "method": "A stack is periodic, with two abrupt interfaces on Si(001), and has no native oxide, interlayer, hydrogen or fixed charge. The insulator has just enough extra anions to take the electrons of the faces' cut bonds. The insulator was melted and quenched between the faces by the learned potential PET-MAD, with every mass set to 25 u, under restraints that keep the channel whole, its back bonds free of anions, the anions apart and the film unpolarised. Then r²SCAN relaxed it for up to about eight steps at one k-point, with the channel's inner planes held, and lined up the two sides by the potentials at their atoms. The insulator's edges are medians over 6 cells of the glass alone, which PET-MAD quenched and r²SCAN relaxed. They are from PBE0 with 1/ε∞ of exact exchange, in one snapshot of PET-MAD's zero-point and 300 K vibrations. The channel's edges are HSE06's at r²SCAN's lattice, with the valence edge raised as spin–orbit coupling raises r²SCAN's. The code is our DFT code, but for the channel's lattice and spin–orbit shift and the glass's ε∞, which are VASP's.", "check_against_measurements": {"summary": "This method failed its check, against internal photoemission from one group on 12 channels and photoemission from seven groups on silicon. Between channels, a change in the insulator's conduction edge over the channel's valence edge was 0.68 eV off (root mean square), where 0.5 was allowed and predicting no change gives 0.70. A change of insulator was 0.69 eV off for electrons, against 0.64, and 0.87 for holes, against 0.92. Without silica, both were about twice as far off as predicting no change. Against internal photoemission, the conduction edges of insulators other than silica lay 0.5 eV too low on silicon, on average, and 0.5 eV too high on germanium. Barriers for holes were 0.7 eV too high on average, and Al₂O₃'s and HfO₂'s on silicon 0.9 to 2.3 eV too high. Nine of the alloy channels weren't compared, SiGe among them. The channel's gap, which the barrier for electrons subtracts, is unchecked, as are the density, the permittivity and the bonds.", "properties": {}}, "caveats": ["The potential feels no long-range field, and it sets where the ions near the interface end up, and so the interface's dipole. Melting eight pairs again in r²SCAN moved their mean barriers by up to 0.7 eV, and the standard errors leave that out.", "A stack has a gap if r²SCAN gives it over 0.3 eV at its one k-point. The others are averaged in, and the mean is unsound if they are the majority.", "By our own rule, a cell is partly crystallised if its cations' strongest Bragg peak is over half a perfect crystal's. Glassy ones have 0.15 to 0.4 of it, and some lie between.", "The hybrid's gaps of these glasses can miss those of real films by about 2 eV either way. Silica's is 9.9 eV against a measured 8.9 (Afanas'ev and Stesmans, 2000)."], "against_photoemission": "This very pair wasn't compared. In the check's Sc₂O₃ on Si, the insulator's conduction edge over the channel's valence edge is 0.33 eV below one group's measured value, and the barrier for holes is 0.51 eV above what follows from that group's gap of the insulator. This design may miss by another amount.", "this_stack": {"electron_barrier_ev": 1.362, "hole_barrier_ev": 3.819, "r2scan_gap_at_one_k_point_ev": 1.178}, "mean_of_all_stacks": {"electron_barrier_ev": 1.591, "hole_barrier_ev": 3.589, "percent_with_a_gap": 90.0}, "partly_crystallised": false, "strongest_bragg_peak_of_the_cations": 0.247, "mean_atom_of_the_channel_faces": {"bonds_to_insulator_anions": 2.0, "bonds_to_insulator_cations": 0.0, "bonds_along_the_face": 0.0, "share_with_under_four_bonds": 0.0}, "largest_force_left_ev_angstrom": 0.056, "quench_ps": 14.1, "structure_from_learned_potential": {"lattice_angstrom": [[10.88, 0.0, 0.0], [0.0, 10.88, 0.0], [0.0, 0.0, 30.947]], "sites_fractional": [["Si", 0.9916, 0.9911, 0.4366], ["Si", 0.3, 0.2751, 0.4413], ["Si", 0.0294, 0.5275, 0.4469], ["Si", 0.2457, 0.7308, 0.4449], ["Si", 0.5348, 0.0211, 0.4356], ["Si", 0.709, 0.2525, 0.4465], ["Si", 0.4891, 0.4946, 0.4338], ["Si", 0.7935, 0.7792, 0.4409], ["Si", 0.1323, 0.3749, 0.4028], ["Si", 0.3868, 0.1277, 0.3946], ["Si", 0.1353, 0.8751, 0.3976], ["Si", 0.3753, 0.6328, 0.3939], ["Si", 0.626, 0.3797, 0.3927], ["Si", 0.8713, 0.1408, 0.4014], ["Si", 0.6435, 0.8776, 0.3953], ["Si", 0.8889, 0.6269, 0.3982], ["Si", 0.0031, 0.2549, 0.3555], ["Si", 0.2543, 0.0028, 0.3527], ["Si", 0.0075, 0.7526, 0.3522], ["Si", 0.2485, 0.5007, 0.353], ["Si", 0.5036, 0.2536, 0.3495], ["Si", 0.7596, 0.0097, 0.3521], ["Si", 0.5067, 0.7561, 0.3524], ["Si", 0.7576, 0.5058, 0.3528], ["Si", 0.125, 0.125, 0.3076], ["Si", 0.375, 0.375, 0.3076], ["Si", 0.125, 0.625, 0.3076], ["Si", 0.375, 0.875, 0.3076], ["Si", 0.625, 0.125, 0.3076], ["Si", 0.875, 0.375, 0.3076], ["Si", 0.625, 0.625, 0.3076], ["Si", 0.875, 0.875, 0.3076], ["Si", 0.0, 0.0, 0.2637], ["Si", 0.25, 0.25, 0.2637], ["Si", 0.0, 0.5, 0.2637], ["Si", 0.25, 0.75, 0.2637], ["Si", 0.5, 0.0, 0.2637], ["Si", 0.75, 0.25, 0.2637], ["Si", 0.5, 0.5, 0.2637], ["Si", 0.75, 0.75, 0.2637], ["Si", 0.125, 0.375, 0.2197], ["Si", 0.375, 0.125, 0.2197], ["Si", 0.125, 0.875, 0.2197], ["Si", 0.375, 0.625, 0.2197], ["Si", 0.625, 0.375, 0.2197], ["Si", 0.875, 0.125, 0.2197], ["Si", 0.625, 0.875, 0.2197], ["Si", 0.875, 0.625, 0.2197], ["Si", 0.0, 0.25, 0.1758], ["Si", 0.25, 0.0, 0.1758], ["Si", 0.0, 0.75, 0.1758], ["Si", 0.25, 0.5, 0.1758], ["Si", 0.5, 0.25, 0.1758], ["Si", 0.75, 0.0, 0.1758], ["Si", 0.5, 0.75, 0.1758], ["Si", 0.75, 0.5, 0.1758], ["Si", 0.125, 0.125, 0.1318], ["Si", 0.375, 0.375, 0.1318], ["Si", 0.125, 0.625, 0.1318], ["Si", 0.375, 0.875, 0.1318], ["Si", 0.625, 0.125, 0.1318], ["Si", 0.875, 0.375, 0.1318], ["Si", 0.625, 0.625, 0.1318], ["Si", 0.875, 0.875, 0.1318], ["Si", 0.9975, 0.0002, 0.0891], ["Si", 0.2473, 0.2528, 0.0908], ["Si", 0.9991, 0.5016, 0.0874], ["Si", 0.2494, 0.7506, 0.0859], ["Si", 0.5009, 0.9992, 0.0865], ["Si", 0.7477, 0.251, 0.0852], ["Si", 0.502, 0.4977, 0.085], ["Si", 0.7488, 0.7511, 0.0872], ["Si", 0.1246, 0.3723, 0.0457], ["Si", 0.369, 0.1302, 0.0478], ["Si", 0.1167, 0.8762, 0.0444], ["Si", 0.3738, 0.625, 0.0406], ["Si", 0.6252, 0.3703, 0.0369], ["Si", 0.8734, 0.1186, 0.0434], ["Si", 0.6247, 0.8739, 0.0408], ["Si", 0.8772, 0.6277, 0.0432], ["Si", 0.0175, 0.2284, 0.0025], ["Si", 0.2229, 0.0275, 0.0061], ["Si", 0.983, 0.7672, 0.9967], ["Si", 0.266, 0.4737, 0.0005], ["Si", 0.4651, 0.2601, 0.9979], ["Si", 0.7751, 0.9743, 0.9972], ["Si", 0.5212, 0.7267, 0.9963], ["Si", 0.7394, 0.5244, 0.9974], ["O", 0.478, 0.7645, 0.9474], ["O", 0.9684, 0.2941, 0.9577], ["Sc", 0.2507, 0.5254, 0.7362], ["O", 0.1283, 0.1339, 0.9852], ["Al", 0.3393, 0.9607, 0.6013], ["O", 0.0686, 0.046, 0.4763], ["O", 0.8362, 0.4838, 0.8665], ["Al", 0.8915, 0.0832, 0.6681], ["O", 0.6144, 0.0014, 0.7134], ["O", 0.8117, 0.1957, 0.6982], ["O", 0.5664, 0.1311, 0.7817], ["O", 0.9954, 0.7193, 0.8527], ["Al", 0.4242, 0.8587, 0.5159], ["O", 0.9588, 0.9594, 0.8282], ["O", 0.0856, 0.7126, 0.5432], ["Al", 0.1677, 0.9856, 0.6806], ["Al", 0.2995, 0.8486, 0.7561], ["O", 0.1216, 0.3517, 0.6307], ["Sc", 0.3488, 0.1178, 0.8693], ["O", 0.7911, 0.2186, 0.7854], ["Sc", 0.2075, 0.1722, 0.7564], ["Sc", 0.8998, 0.3071, 0.7424], ["Sc", 0.5729, 0.7173, 0.7825], ["O", 0.2347, 0.9872, 0.733], ["O", 0.5175, 0.2055, 0.8609], ["Sc", 0.6376, 0.1849, 0.7196], ["Sc", 0.5746, 0.7701, 0.8895], ["O", 0.5486, 0.5709, 0.4727], ["Sc", 0.821, 0.5992, 0.7316], ["Sc", 0.0128, 0.5035, 0.6479], ["O", 0.4875, 0.9641, 0.8924], ["Al", 0.8343, 0.7931, 0.6417], ["Sc", 0.7084, 0.37, 0.6543], ["O", 0.1419, 0.6257, 0.4556], ["O", 0.6545, 0.6725, 0.7236], ["O", 0.457, 0.867, 0.7621], ["O", 0.5295, 0.7506, 0.5395], ["O", 0.0422, 0.7085, 0.9533], ["O", 0.3899, 0.5832, 0.5936], ["Sc", 0.9095, 0.6533, 0.5444], ["Sc", 0.5238, 0.5661, 0.697], ["Sc", 0.6099, 0.1198, 0.9142], ["O", 0.8786, 0.4623, 0.7802], ["Al", 0.6301, 0.6538, 0.5094], ["Sc", 0.5838, 0.8887, 0.6623], ["Al", 0.579, 0.9728, 0.7679], ["O", 0.8051, 0.5067, 0.9494], ["O", 0.5933, 0.3844, 0.727], ["O", 0.2528, 0.0533, 0.6383], ["O", 0.9407, 0.7129, 0.7667], ["Al", 0.1338, 0.6192, 0.9192], ["O", 0.1488, 0.2299, 0.555], ["Sc", 0.3376, 0.8732, 0.9176], ["Sc", 0.9253, 0.145, 0.828], ["O", 0.4812, 0.1813, 0.9544], ["Al", 0.2913, 0.306, 0.5392], ["O", 0.9053, 0.6822, 0.6766], ["O", 0.4871, 0.991, 0.6212], ["O", 0.2309, 0.7995, 0.8045], ["O", 0.1641, 0.5956, 0.6203], ["O", 0.589, 0.2253, 0.6588], ["O", 0.6612, 0.3138, 0.9192], ["O", 0.7065, 0.5567, 0.5473], ["O", 0.2272, 0.9778, 0.8797], ["Sc", 0.5461, 0.1692, 0.5998], ["Sc", 0.1795, 0.066, 0.5233], ["O", 0.7562, 0.7455, 0.8852], ["O", 0.6324, 0.6277, 0.9875], ["O", 0.288, 0.2182, 0.4908], ["O", 0.6837, 0.0934, 0.5708], ["O", 0.2516, 0.7246, 0.7218], ["Sc", 0.3138, 0.6409, 0.8345], ["O", 0.4792, 0.9364, 0.4726], ["Sc", 0.2943, 0.4387, 0.6189], ["O", 0.6124, 0.5174, 0.6437], ["O", 0.2668, 0.278, 0.8887], ["O", 0.7229, 0.0371, 0.9544], ["Sc", 0.2913, 0.6975, 0.6528], ["O", 0.8338, 0.9367, 0.666], ["Al", 0.7511, 0.3972, 0.5398], ["O", 0.3866, 0.4526, 0.839], ["O", 0.8775, 0.8691, 0.9836], ["O", 0.0867, 0.5453, 0.709], ["Sc", 0.2336, 0.3564, 0.828], ["Sc", 0.0068, 0.5609, 0.8244], ["Al", 0.7549, 0.5881, 0.9025], ["O", 0.0513, 0.097, 0.6824], ["O", 0.9739, 0.5019, 0.4958], ["O", 0.3731, 0.3763, 0.9846], ["O", 0.2395, 0.716, 0.891], ["O", 0.6817, 0.7743, 0.6262], ["O", 0.1769, 0.5312, 0.7999], ["Sc", 0.5264, 0.3937, 0.8854], ["Sc", 0.4779, 0.3997, 0.7777], ["O", 0.0964, 0.0009, 0.5757], ["Sc", 0.563, 0.6507, 0.602], ["O", 0.4733, 0.7228, 0.8395], ["O", 0.3463, 0.982, 0.5442], ["O", 0.2716, 0.1669, 0.8135], ["O", 0.628, 0.3791, 0.822], ["Al", 0.8057, 0.1903, 0.577], ["O", 0.2912, 0.9519, 0.9693], ["O", 0.8937, 0.8857, 0.4532], ["O", 0.6211, 0.1319, 0.4552], ["O", 0.3002, 0.345, 0.7588], ["O", 0.94, 0.5089, 0.5851], ["O", 0.679, 0.8779, 0.7982], ["O", 0.7644, 0.1625, 0.8652], ["O", 0.596, 0.5641, 0.8949], ["O", 0.707, 0.338, 0.4891], ["O", 0.3925, 0.2903, 0.5826], ["O", 0.1942, 0.5029, 0.9549], ["Sc", 0.1165, 0.3385, 0.9156], ["O", 0.1006, 0.4976, 0.8804], ["O", 0.3057, 0.7575, 0.4942], ["O", 0.4382, 0.5742, 0.762], ["O", 0.1182, 0.8394, 0.6641], ["O", 0.7648, 0.7231, 0.4895], ["O", 0.7049, 0.3242, 0.5899], ["O", 0.281, 0.8081, 0.5979], ["O", 0.0435, 0.2278, 0.7739], ["Al", 0.6554, 0.2082, 0.8233], ["Sc", 0.0838, 0.8294, 0.5943], ["Sc", 0.1131, 0.8654, 0.8483], ["O", 0.8856, 0.291, 0.5415], ["O", 0.998, 0.2655, 0.871], ["Sc", 0.102, 0.1655, 0.616], ["Al", 0.7547, 0.4787, 0.8171], ["Sc", 0.0358, 0.3939, 0.5479], ["O", 0.2264, 0.4546, 0.5432], ["Sc", 0.8363, 0.319, 0.9081], ["O", 0.7262, 0.6315, 0.8043], ["O", 0.4721, 0.7328, 0.6615], ["O", 0.9079, 0.7777, 0.592], ["O", 0.393, 0.3903, 0.4531], ["Sc", 0.0537, 0.7259, 0.7151], ["O", 0.8591, 0.4376, 0.6897], ["Sc", 0.2521, 0.6416, 0.5519], ["O", 0.343, 0.5119, 0.6781], ["O", 0.9124, 0.1565, 0.6173], ["Sc", 0.8394, 0.8013, 0.8235]]}, "structure_after_r2scan": {"lattice_angstrom": [[10.88, 0.0, 0.0], [0.0, 10.88, 0.0], [0.0, 0.0, 30.947]], "sites_fractional": [["Si", 0.982, 0.9879, 0.4354], ["Si", 0.2926, 0.2736, 0.4402], ["Si", 0.0233, 0.5248, 0.446], ["Si", 0.2352, 0.7297, 0.4432], ["Si", 0.5296, 0.0196, 0.4354], ["Si", 0.7031, 0.2501, 0.445], ["Si", 0.4801, 0.4924, 0.4325], ["Si", 0.7864, 0.777, 0.4405], ["Si", 0.1265, 0.3727, 0.4024], ["Si", 0.3818, 0.1258, 0.3947], ["Si", 0.1279, 0.8748, 0.3971], ["Si", 0.3688, 0.6329, 0.3935], ["Si", 0.6206, 0.379, 0.3925], ["Si", 0.8653, 0.1401, 0.4013], ["Si", 0.6376, 0.8758, 0.3954], ["Si", 0.8833, 0.6254, 0.3983], ["Si", 0.9996, 0.2519, 0.3549], ["Si", 0.2514, 0.0004, 0.3524], ["Si", 0.0039, 0.7497, 0.3518], ["Si", 0.2451, 0.4986, 0.3526], ["Si", 0.5005, 0.2508, 0.3494], ["Si", 0.7561, 0.0071, 0.3521], ["Si", 0.5037, 0.754, 0.3521], ["Si", 0.7544, 0.5032, 0.3524], ["Si", 0.125, 0.125, 0.3076], ["Si", 0.375, 0.375, 0.3076], ["Si", 0.125, 0.625, 0.3076], ["Si", 0.375, 0.875, 0.3076], ["Si", 0.625, 0.125, 0.3076], ["Si", 0.875, 0.375, 0.3076], ["Si", 0.625, 0.625, 0.3076], ["Si", 0.875, 0.875, 0.3076], ["Si", 0.0, 0.0, 0.2637], ["Si", 0.25, 0.25, 0.2637], ["Si", 0.0, 0.5, 0.2637], ["Si", 0.25, 0.75, 0.2637], ["Si", 0.5, 0.0, 0.2637], ["Si", 0.75, 0.25, 0.2637], ["Si", 0.5, 0.5, 0.2637], ["Si", 0.75, 0.75, 0.2637], ["Si", 0.125, 0.375, 0.2197], ["Si", 0.375, 0.125, 0.2197], ["Si", 0.125, 0.875, 0.2197], ["Si", 0.375, 0.625, 0.2197], ["Si", 0.625, 0.375, 0.2197], ["Si", 0.875, 0.125, 0.2197], ["Si", 0.625, 0.875, 0.2197], ["Si", 0.875, 0.625, 0.2197], ["Si", 0.0, 0.25, 0.1758], ["Si", 0.25, 0.0, 0.1758], ["Si", 0.0, 0.75, 0.1758], ["Si", 0.25, 0.5, 0.1758], ["Si", 0.5, 0.25, 0.1758], ["Si", 0.75, 0.0, 0.1758], ["Si", 0.5, 0.75, 0.1758], ["Si", 0.75, 0.5, 0.1758], ["Si", 0.125, 0.125, 0.1318], ["Si", 0.375, 0.375, 0.1318], ["Si", 0.125, 0.625, 0.1318], ["Si", 0.375, 0.875, 0.1318], ["Si", 0.625, 0.125, 0.1318], ["Si", 0.875, 0.375, 0.1318], ["Si", 0.625, 0.625, 0.1318], ["Si", 0.875, 0.875, 0.1318], ["Si", 0.9985, 0.9989, 0.0892], ["Si", 0.2484, 0.2506, 0.0906], ["Si", 0.9994, 0.5009, 0.0874], ["Si", 0.25, 0.7499, 0.0861], ["Si", 0.5016, 0.9976, 0.0866], ["Si", 0.7484, 0.2501, 0.0855], ["Si", 0.5029, 0.4964, 0.0851], ["Si", 0.7484, 0.7502, 0.0868], ["Si", 0.1225, 0.3691, 0.0457], ["Si", 0.3692, 0.1262, 0.0474], ["Si", 0.1179, 0.8751, 0.0441], ["Si", 0.3733, 0.6223, 0.0406], ["Si", 0.6257, 0.3683, 0.0369], ["Si", 0.871, 0.1154, 0.0438], ["Si", 0.6229, 0.872, 0.0397], ["Si", 0.8767, 0.6254, 0.0427], ["Si", 0.0145, 0.2241, 0.0033], ["Si", 0.2222, 0.0265, 0.0053], ["Si", 0.982, 0.7669, 0.9979], ["Si", 0.2679, 0.4672, 0.0018], ["Si", 0.4667, 0.2563, 0.9987], ["Si", 0.7746, 0.9718, 0.9969], ["Si", 0.5199, 0.7225, 0.9959], ["Si", 0.7376, 0.5228, 0.997], ["O", 0.4714, 0.7574, 0.9468], ["O", 0.9615, 0.2842, 0.9574], ["Sc", 0.2257, 0.5151, 0.7359], ["O", 0.1271, 0.1335, 0.9846], ["Al", 0.32, 0.9531, 0.601], ["O", 0.0578, 0.0443, 0.4754], ["O", 0.8195, 0.4731, 0.8649], ["Al", 0.8673, 0.0722, 0.6665], ["O", 0.5919, 0.9922, 0.7126], ["O", 0.7914, 0.1862, 0.6973], ["O", 0.5537, 0.1218, 0.7813], ["O", 0.9791, 0.703, 0.8454], ["Al", 0.4136, 0.8586, 0.5152], ["O", 0.9481, 0.9495, 0.827], ["O", 0.0708, 0.7049, 0.5423], ["Al", 0.1455, 0.9787, 0.6792], ["Al", 0.2788, 0.8365, 0.7545], ["O", 0.0934, 0.3455, 0.6267], ["Sc", 0.3405, 0.102, 0.8685], ["O", 0.7801, 0.2108, 0.7848], ["Sc", 0.1942, 0.1601, 0.7556], ["Sc", 0.885, 0.2986, 0.7411], ["Sc", 0.5538, 0.7085, 0.781], ["O", 0.2132, 0.9757, 0.7316], ["O", 0.5086, 0.1941, 0.8608], ["Sc", 0.6173, 0.1744, 0.7181], ["Sc", 0.5643, 0.7636, 0.8876], ["O", 0.5371, 0.5688, 0.4719], ["Sc", 0.7989, 0.5933, 0.7301], ["Sc", 0.9863, 0.4982, 0.6463], ["O", 0.477, 0.9532, 0.891], ["Al", 0.814, 0.784, 0.6382], ["Sc", 0.6853, 0.361, 0.6535], ["O", 0.1366, 0.6216, 0.4568], ["O", 0.6315, 0.6655, 0.7211], ["O", 0.4362, 0.8579, 0.7611], ["O", 0.5128, 0.7448, 0.5389], ["O", 0.0441, 0.708, 0.9546], ["O", 0.3648, 0.5795, 0.5934], ["Sc", 0.8937, 0.6483, 0.5414], ["Sc", 0.4996, 0.5572, 0.6955], ["Sc", 0.6043, 0.1115, 0.9141], ["O", 0.8659, 0.4544, 0.7793], ["Al", 0.617, 0.6514, 0.5085], ["Sc", 0.5673, 0.8757, 0.662], ["Al", 0.5593, 0.9633, 0.7672], ["O", 0.7991, 0.4998, 0.9483], ["O", 0.5722, 0.3766, 0.7252], ["O", 0.2317, 0.0467, 0.6374], ["O", 0.9061, 0.7265, 0.7587], ["Al", 0.1296, 0.6093, 0.9227], ["O", 0.1326, 0.2234, 0.5535], ["Sc", 0.3269, 0.8609, 0.9173], ["Sc", 0.916, 0.1375, 0.8271], ["O", 0.4811, 0.1778, 0.9547], ["Al", 0.2739, 0.3013, 0.5386], ["O", 0.8856, 0.6703, 0.6718], ["O", 0.4669, 0.98, 0.6221], ["O", 0.2149, 0.7834, 0.803], ["O", 0.1388, 0.589, 0.6217], ["O", 0.5682, 0.2149, 0.6577], ["O", 0.655, 0.306, 0.9174], ["O", 0.688, 0.5518, 0.5469], ["O", 0.2193, 0.9617, 0.8771], ["Sc", 0.5216, 0.1576, 0.5991], ["Sc", 0.1692, 0.0621, 0.5214], ["O", 0.7433, 0.7326, 0.8824], ["O", 0.6329, 0.6268, 0.985], ["O", 0.2757, 0.2163, 0.4898], ["O", 0.6596, 0.0883, 0.5692], ["O", 0.2287, 0.7141, 0.72], ["Sc", 0.3004, 0.6274, 0.8332], ["O", 0.4732, 0.9377, 0.4733], ["Sc", 0.2675, 0.4337, 0.6177], ["O", 0.5864, 0.5063, 0.6422], ["O", 0.2564, 0.263, 0.8881], ["O", 0.7237, 0.0345, 0.9534], ["Sc", 0.2699, 0.6894, 0.6511], ["O", 0.8057, 0.9264, 0.6639], ["Al", 0.7368, 0.3934, 0.5395], ["O", 0.3733, 0.4382, 0.8386], ["O", 0.8779, 0.8679, 0.9828], ["O", 0.0608, 0.5358, 0.7096], ["Sc", 0.2213, 0.3375, 0.8276], ["Sc", 0.9918, 0.532, 0.8307], ["Al", 0.7407, 0.5777, 0.9018], ["O", 0.027, 0.0868, 0.6805], ["O", 0.9646, 0.4973, 0.4947], ["O", 0.3746, 0.3714, 0.9846], ["O", 0.2266, 0.7025, 0.8898], ["O", 0.6616, 0.7612, 0.6243], ["O", 0.159, 0.5105, 0.802], ["Sc", 0.5149, 0.3824, 0.8852], ["Sc", 0.4608, 0.3916, 0.7769], ["O", 0.0811, 0.9953, 0.5732], ["Sc", 0.5422, 0.6402, 0.6001], ["O", 0.4588, 0.7107, 0.8389], ["O", 0.3346, 0.9792, 0.5446], ["O", 0.2603, 0.1518, 0.8124], ["O", 0.6139, 0.3683, 0.8202], ["Al", 0.7838, 0.1827, 0.5753], ["O", 0.2869, 0.9553, 0.9662], ["O", 0.8864, 0.8825, 0.454], ["O", 0.6163, 0.1297, 0.4552], ["O", 0.2845, 0.3327, 0.7577], ["O", 0.9171, 0.5043, 0.5828], ["O", 0.6587, 0.867, 0.7972], ["O", 0.7564, 0.1553, 0.864], ["O", 0.583, 0.5516, 0.8938], ["O", 0.6997, 0.3362, 0.4879], ["O", 0.3708, 0.2845, 0.5831], ["O", 0.1969, 0.4947, 0.9556], ["Sc", 0.1119, 0.3273, 0.9181], ["O", 0.0803, 0.4898, 0.8867], ["O", 0.2937, 0.7601, 0.4928], ["O", 0.4157, 0.5658, 0.7616], ["O", 0.0965, 0.8336, 0.6619], ["O", 0.7537, 0.7194, 0.4891], ["O", 0.6881, 0.319, 0.589], ["O", 0.2608, 0.8015, 0.5963], ["O", 0.0307, 0.2181, 0.7729], ["Al", 0.6443, 0.199, 0.8226], ["Sc", 0.0652, 0.824, 0.5922], ["Sc", 0.0995, 0.8502, 0.8475], ["O", 0.8698, 0.2837, 0.5419], ["O", 0.9931, 0.2636, 0.8689], ["Sc", 0.0781, 0.1553, 0.6133], ["Al", 0.739, 0.469, 0.8151], ["Sc", 0.0189, 0.3877, 0.5478], ["O", 0.2086, 0.4498, 0.5436], ["Sc", 0.8297, 0.3115, 0.9078], ["O", 0.708, 0.619, 0.7999], ["O", 0.4513, 0.7231, 0.6602], ["O", 0.8888, 0.7747, 0.5888], ["O", 0.3851, 0.3882, 0.4529], ["Sc", 0.0301, 0.7191, 0.7116], ["O", 0.8356, 0.429, 0.6888], ["Sc", 0.2387, 0.6387, 0.5476], ["O", 0.3187, 0.5022, 0.6776], ["O", 0.8889, 0.1428, 0.6155], ["Sc", 0.8278, 0.792, 0.8178]]}, "definitions": "The barrier for holes is the channel's valence edge less the insulator's, and that for electrons is the insulator's conduction edge less the channel's. By our own rule, the glass's valence edge passes over one filled level for every 20 anions, which in oxides usually puts it 0.2 to 0.7 eV under the highest, and with nitrogen can put it further. Its conduction edge passes over up to as many empty levels that are spread over fewer than ten atoms.", "run_times": ["r²SCAN and HSE06 on the channel's crystal in our DFT code (8 atoms): 26 s on 16 vCPUs (Intel Xeon).", "melt, quench and vibrations of the glass with PET-MAD, 6 runs (110 atoms): 3,512 to 3,776 s each on 4 vCPUs (AMD EPYC).", "r²SCAN relaxation of the glass in our DFT code, 6 runs (110 atoms): 151 to 468 s each on 16 vCPUs (AMD EPYC).", "levels of the glass in our DFT code, once with HSE06 and twice with dielectric-dependent PBE0, 6 runs (110 atoms): 297 to 659 s each on 16 vCPUs (AMD EPYC, Intel Xeon).", "melt and quench of the insulator on the channel with PET-MAD, 10 runs (229 atoms): 664 to 1,598 s each on 16 vCPUs (AMD EPYC, Intel Xeon).", "r²SCAN relaxation of the stack in our DFT code, 10 runs (229 atoms): 107 to 351 s each on 16 vCPUs (AMD EPYC, Intel Xeon)."]}